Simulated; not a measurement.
{"formula": "Mg6Pd2Au", "space_group": "P-3m1", "property": "plasma frequency and Fermi velocity", "method": {"name": "r²SCAN", "program": "The DFT code and BoltzTraP2 26.3.1", "known_error": "In our tests on 28 metals, its plasma frequencies missed the measured ones by 13% in the median and were mostly too high, most of all in the magnets Fe and FeSn, at 1.7 and 2.6 times the measured."}, "notes": ["BoltzTraP2 interpolated the bands from 429 irreducible k-points. The sums over the Fermi surface are at 300 K, without spin–orbit coupling. The plasma frequency is Drude's, unscreened. All electrons are taken to have one mean free path λ, which isn't calculated. Correlations that make electrons heavier are left out."], "structure": {"cell": {"a": 4.625, "c": 8.754}, "sites": [["Mg", "2c", 0, 0, 0.3024], ["Mg", "2d", "1/3", "2/3", 0.0926], ["Mg", "2d", "1/3", "2/3", 0.4364], ["Pd", "2d", "1/3", "2/3", 0.7462], ["Au", "1a", 0, 0, 0]], "relaxed_in": "r²SCAN", "starting_structure": "a calculated one from the Alexandria database"}, "values": {"plasma_frequency_eV": 6.7, "rms_fermi_velocity_1e5_m_per_s": 9.82, "resistivity_times_mean_free_path_1e-16_ohm_m2": 11.1, "lowest_plasma_frequency_eV": 6.02, "highest_plasma_frequency_eV": 7.02, "resistivity_times_mean_free_path_along_best_axis_1e-16_ohm_m2": 10.3, "resistivity_times_mean_free_path_along_worst_axis_1e-16_ohm_m2": 13.1}, "ground_state": {"method": "r²SCAN", "program": "dft", "energy_above_hull_meV_per_atom": 57, "magnetic_order": "none"}, "notes_on_the_results": {"notes": ["The plasma frequency is 7.02 eV in the ab plane and 6.02 along c, with a root mean square of 6.70. On their own k-mesh, these sums have 0.32 states per eV and atom at the Fermi level.", "The resistivity times λ is 10.3 × 10⁻¹⁶ Ω m² in the ab plane and 13.1 along c, with a harmonic mean of 11.1."]}, "run_times": {"this_property": ["r²SCAN single point with band energies (9 atoms, 375 k-points, bands at 69 k-points): 19 s on 4 vCPUs (Intel Xeon).", "r²SCAN single point with band energies, 4 runs (9 atoms, 375 k-points): from 13 s (bands at 161 k-points) to 23 s (bands at 320 k-points) on 16 vCPUs (Intel Xeon), summing to 65 s.", "BoltzTraP2, band interpolation and Boltzmann transport, 3 runs (9 atoms, 6 bands): from 10 s (69 irreducible k-points) to 12 s (161 irreducible k-points) on 4 vCPUs (AMD EPYC), summing to 32 s.", "Together these used 21 vCPU-minutes."]}}